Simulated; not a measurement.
{"formula": "CsBa2Al2F11", "space_group": "I4/mmm", "property": "orbital make-up of the electronic states", "method": {"name": "r²SCAN, with Löwdin's projections of the states", "program": "our DFT code", "known_error": "In our tests on 61 crystals, our DFT code and VASP agreed within 0.05 eV on a centre and 1 point on a share nine times in ten, but another choice of orbitals often changes a share by 10 to 60% of itself, and typically moves a centre by 0.1 eV, or by 0.3 for an early metal's d and 0.7 for a metal's p."}, "notes": ["Our DFT code projects the states on free atoms' orbitals, made orthogonal by Löwdin's method, and our own script averages over energy, so counts and shares are approximate.", "A shell's centre is the mean energy of the middle 80% of its filled states, over all its element's atoms, and its marks are the means around their 10% and 90% points. Its count includes its share of the bonds, so a formally empty shell has one too.", "What a shell has below the lowest energy that is counted, as in the 2s bands of N, O and F, is left out, so its count can be short.", "Energies are from the valence-band top, and states are counted down to −12 eV, or −17 for Cs 5p and Ba 5p. A shell may have gaps between its marks, so its centre is a mean and needn't be a level. Weight in a distant band can pull a mark far out, and the centre too.", "The shares of the highest filled and the lowest empty state are means over any states that are degenerate with them. Those within 0.3 eV can differ, since a flatter band nearby can outweigh that state.", "The empty d shell of Ba is projected on for the shares, and not for the counts.", "The empty d shell of Cs isn't projected on, so the other atoms' shares take in part of that weight.", "The d shell of Ba is wide enough to take in part of the neighbours' states, so its weight in the filled states can be too high.", "These states are calculated without spin–orbit coupling, which would split Ba 5p and Cs 5p.", "The remaining notes are on the crystal's structure and ground state.", "The gap of a halide in r²SCAN is typically 25 to 35% too narrow, by our tests."], "caution": "Some of these results are doubtful; see the notes after them.", "structure": {"cell": {"a": 5.979, "c": 14.575}, "sites": [["Cs", "2a", 0, 0, 0], ["Ba", "4d", 0, 0.5, 0.25], ["Al", "4e", 0, 0, 0.3763], ["F", "2b", 0, 0, 0.5], ["F", "4e", 0, 0, 0.2499], ["F", "16m", 0.2129, 0.2129, 0.37]], "relaxed_in": "r²SCAN", "starting_structure": "a calculated one, made by putting other elements into a structure from the Materials Project or the Crystallography Open Database and relaxing it with the learned potential PET-OMat"}, "values": {"filled_shells": {"Cs 5p": {"electrons_per_atom": 6.0, "centre_eV": -3.66, "lower_mark_eV": -4.0, "upper_mark_eV": -2.1}, "Ba 5p": {"electrons_per_atom": 5.9, "centre_eV": -8.38, "lower_mark_eV": -8.5, "upper_mark_eV": -7.2}, "Al 3p": {"electrons_per_atom": 0.5, "centre_eV": -2.82, "lower_mark_eV": -5.7, "upper_mark_eV": -1.7}, "F 2p": {"electrons_per_atom": 5.7, "centre_eV": -1.34, "lower_mark_eV": -3.3, "upper_mark_eV": -0.2}}, "shares_within_0.3_eV_of_the_valence_band_top_percent": {"F 2p": 98, "Ba 5d": 1, "the rest": 2}, "shares_within_0.3_eV_of_the_conduction_band_bottom_percent": {"Ba 5d": 20, "F 2p": 3, "Al 3p": 2, "the rest": 75}, "shares_of_the_highest_filled_state_percent": {"F 2p": 98, "the rest": 2}, "shares_of_the_lowest_empty_state_percent": {"Ba 5d": 15, "Al 3p": 2, "F 2p": 2, "the rest": 82}}, "ground_state": {"method": "r²SCAN", "program": "our DFT code", "energy_above_hull_meV_per_atom": 0, "magnetic_order": "none"}, "notes_on_the_results": {"notes": ["The highest energy at which Cs 5p holds most of the states is −3.69 eV, with no empty range between that and the next filled states. The highest energy at which Ba 5p holds most of the states is −8.19 eV, and the next band begins 3.00 eV above that.", "The rest of the states lies in shells that aren't named, such as most elements' outer s, or in no orbital, as between the atoms. At the conduction-band bottom it is so large that the named shells are a poor description. Most metals' empty p shells aren't projected on, so their neighbours' counts and shares take in part of that weight."]}, "run_times": {"this_property": ["Our DFT code, r²SCAN single point with density of states, 2 runs (16 atoms, 5×5×5 k-mesh, 10×10×10 k-mesh for the density of states): 11 to 12 s each on 16 vCPUs (AMD EPYC).", "Of these, the runs added for the analysis of the shells (methods run: r²SCAN) used 2.9 vCPU-minutes.", "Of these, the runs added for the analysis of the band edges (methods run: r²SCAN) used 3.2 vCPU-minutes.", "A calculation may also rest on runs that weren't added for it."]}}